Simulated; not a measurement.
{"formula": "LiCuVO4", "space_group": "Imma", "property": "relaxed structure and ground state", "method": {"name": "revPBE", "program": "dft", "in_general": "The crystal is relaxed with density functional theory in a plane-wave PAW code, using revPBE, a GGA functional, with spin. DFT starts from a learned potential's guess (PET-MAD or PET-OMat) where that lies near the starting structure, and from the starting structure too where the guess goes far. A few collinear magnetic orders are tried wherever a moment survives, and the relaxation keeps the starting symmetry unless such an order lowers it. All this is at 0 K, for perfectly ordered crystals, without zero-point energy, spin–orbit coupling, a Hubbard U or long-range dispersion forces."}, "caution": "Some of these results are doubtful; see the notes after them.", "values": {"volume_Å3_per_atom": 12.78, "density_g_per_cm3": 3.44, "formation_energy_eV_per_atom": -1.704, "band_gap_eV": 0.7, "least_direct_gap_eV": 0.74, "magnetic_order": "antiferromagnetic", "net_spin_moment_μB_per_formula_unit": 0.0, "largest_atomic_spin_moment_μB": 0.56}, "structure": {"cell": {"a": 5.564, "b": 5.619, "c": 11.448}, "sites": [["Li", "4c", 0.25, 0.25, 0.25], ["Cu", "4a", 0, 0, 0], ["V", "4e", 0, 0.25, 0.6226], ["O", "8h", 0, 0.0043, 0.7058], ["O", "8i", 0.2352, 0.25, -0.0296]], "relaxed_in": "revPBE", "starting_structure": "a measured one from the Crystallography Open Database", "before_relaxation": {"space_group": "Imma", "cell": {"a": 5.662, "b": 5.809, "c": 8.758}, "sites": [["Li", "4c", 0.25, 0.25, 0.25], ["Cu", "4a", 0, 0, 0], ["V", "4e", 0, 0.25, 0.614], ["O", "8h", 0, 0.0164, 0.7252], ["O", "8i", 0.2352, 0.25, 0.0007]]}}, "measured": ["The calculation began from the structure of COD 1000251 (Acta Crystallographica C 45, 1205, 1989)."], "notes_on_the_results": {"notes": ["Relaxed LiCuVO₄: space group Imma, 14 atoms in the primitive cell, 12.78 Å³ per atom, 3.44 g/cm³", "Neighbours: Li has 4 O at 2.06 Å [LiO₄ square]. Cu has 4 O at 1.95 Å [CuO₄ square, angles 84 to 96°]. V has 4 O (2 at 1.68 and 2 at 1.82 Å) [VO₄ tetrahedron]. O1 has 1 V at 1.68 Å and 2 Li at 2.06 Å. O2 has 1 V at 1.82 Å and 2 Cu at 1.95 Å. The shortest Li–Li distance is 2.78 Å, Cu–Cu 2.81 Å, Cu–V 3.42 Å, Li–V 3.46 Å, Li–Cu 3.48 Å and V–V 3.97 Å.", "DFT ends in this structure from a learned potential's guess, which lay near the starting structure.", "Formation energy: −1.704 eV per atom, from bcc Li (space group Im-3m), fcc Cu (space group Fm-3m), bcc V (space group Im-3m) and O₂ molecules.", "Magnetism: antiferromagnetic, with no net moment. Spins are opposed in half of the Cu–Cu pairs at 2.81 Å. The spins form (011) layers 2.5 Å apart, two up and two down. The moments within atomic spheres, whose radii are about 0.4 of each atom's shortest bond and so grow with it, are Cu ±0.56; O2 ±0.13 and 0.00 μB.", "This is the lowest state found from 14 collinear starts. On the structure relaxed from parallel spins, rougher runs with fewer k-points give the states these energies in meV per Cu, by the share of Cu–Cu pairs that are opposed: this order (half at 2.80 Å, none at 5.56 Å, all at 5.60 Å and half at 6.44 Å), −16.1; half at 2.80 Å, all at 5.56 Å, all at 5.60 Å and half at 6.44 Å, −15.7; all at 2.80 Å, all at 5.56 Å, none at 5.60 Å and half at 6.44 Å, −10.6; all at 2.80 Å, none at 5.56 Å, none at 5.60 Å and all at 6.44 Å, −10.4; parallel, 0. With each relaxed and with the full k-points, this state lies 18.0 meV per Cu below parallel spins. The list leaves out further states, from −10.1 up.", "This order shifts atoms by up to 0.01 Å, which is averaged out in the structure above.", "Band gap (revPBE): 0.70 eV, indirect. The least direct gap is 0.74 eV. That is in the zone of the magnetic cell, which is twice as large as the crystal's primitive cell and folds its bands."]}, "run_times": {"this_calculation": ["revPBE single point, 14 runs: from 7 s (14 atoms, 75 k-points, light settings) to 24 s (28 atoms, 48 k-points, spin-polarised, light settings) on 4 vCPUs (AMD EPYC), summing to 3.3 min.", "revPBE single point, 8 runs (28 atoms, spin-polarised): from 6 s (64 k-points, light settings) to 31 s (128 k-points) on 16 vCPUs, summing to 2.0 min.", "revPBE relaxation, 4 runs (spin-polarised): from 6 s (14 atoms, 120 k-points, 2 steps) to 51 s (28 atoms, 64 k-points, 7 steps) on 16 vCPUs, summing to 91 s.", "revPBE single point with band energies, 3 runs (28 atoms, 128 k-points, spin-polarised): from 40 s (bands at 10 k-points) to 76 s (bands at 141 k-points) on 16 vCPUs, summing to 2.9 min.", "Together these used 1.9 vCPU-hours."]}}